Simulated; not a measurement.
{"film": "amorphous In–Ga–Zn oxide (In:Ga:Zn = 1:4:1)", "defect": "one added H", "method": "Plane-wave PAW DFT in VASP 6.6.1, with the potentials In_d, Ga_d_GW, Zn, O and H, at 450 eV, in a periodic amorphous cell of about 72 metal atoms, made self-consistent at the one k-point (¼, ¼, ¼). Each run begins with a rough one in PBEsol, which in a charged cell gives a BRMIX warning, as it starts from neutral atoms. Every run is a single point at a structure that r²SCAN relaxed in our DFT code, in a cell that a learned potential had quenched. A defect's structure is a minimum from a search about one site. It needn't be the lowest there, nor its charge the stable one. The cell has one defect for about 100 O, and a uniform background cancels any charge. Its O are matched to the perfect film's by the least movement, which also names any vacant site, and a distance from the defect is from the nearest of that site and its H. r²SCAN and LAK are meta-GGAs, and HSE06 is a screened hybrid. A shift is a core electron's binding energy, as XPS sees it, less its element's mean in the perfect cell. An initial-state shift has no hole, and is that of the depth of r²SCAN's 1s level, for the metals too. A shift with the hole comes from the cost in total energy of taking an electron from one atom's O 1s, In 3d, Ga 2p or Zn 2p shell and out of the cell, while the valence electrons relax, without spin, and the atoms and the other core electrons are held. That cost less the 1s level's depth is set against its mean over eight O, or two atoms of that metal, drawn at random from the perfect cell, and the difference is added to the initial-state shift. A defect's cell is aligned with the perfect one on the levels of the half of the atoms that lie furthest from the defect. The atoms described are any hydroxyl's O, the nearest metal to any H on metal and, where electrons are trapped, the nearby metal or pair of metals whose spheres gain most s electrons in r²SCAN. Beside an H, those must also match the metals that hold the electrons in our DFT code. If that leaves no O or no metal, the most changed one is added, which is that within 4 Å whose 1s level the defect moves most, up or down. In, Ga and Zn count as bonded to O within 2.65, 2.35 and 2.5 Å, and to H within 2.45, 2.2 and 2.25, and H to O within 1.3.", "film's_making": "The film is modelled by 8 cubic, periodic and stoichiometric cells of 174 atoms, with no surface and no hydrogen of their own. A learned potential cooled each from a melt, at 10 K/ps from 1,900 to 700 K, at no pressure. r²SCAN relaxed the cells to zero pressure, though a cube keeps a shear stress of about 1 GPa, and aged them: it put a vacancy (neutral, and +2) or a proton at each O, or a hydride beside each metal atom, relaxed, undid that and relaxed again, and kept any form that was over 0.04 eV lower with no O–O or metal–metal bond. A wider search can still find lower ones. A sputtered or ALD film isn't made so, and its structure may differ.", "known_errors": "An initial-state shift can have the wrong sign beside a defect: in our first 450 or so defects, r²SCAN's hole added 0.4 to 1.0 eV at a hydroxyl, and took 0.3 to 1.0 eV from a metal with trapped electrons, 0.2 ± 0.1 from a hydride's metal and 0.1 ± 0.2 from an O beside a vacancy. Beside a charged defect that was alone, with no free carriers, the shifts would be roughly 0.2 eV higher for each positive charge and lower for each negative one, which can be 100% of them, and that isn't added. The few drawn atoms leave the zero of the shifts with a hole unsure by about 0.04 eV, or 8% of a shift of 0.5 eV. In five defects' cells, a cutoff of 600 eV or four k-points moved r²SCAN's shifts by at most 0.01 eV, or 2% of their mean size. Between gases, such shifts were within about 5% of those of PySCF with all electrons, though each metal had only two or three gases. No larger cell was tried, and no second code has repeated a film.", "lab_check": "Against hydroxyls' measured O 1s shifts in eight crystalline hydroxides and oxyhydroxides, r²SCAN's were 14% (0.16 eV) off on average, mostly too small, which passes our bar of 25%. LAK's and HSE06's were 12% off. In amorphous InGaZnO₄, ZnGa₂O₄ and ZnAl₂O₄, seven separations of O 1s from a metal's line, less the same in that metal's own oxide, were 92% (0.23 eV) off in r²SCAN, which misses that bar, though the sources themselves scatter by 0.1 to 0.3 eV. The shifts of metal–metal bonds in GaSe and InSe had the right sign and were 33% too small, but are too few for a test. No shift at a vacancy or a hydride was checked.", "series": "XPS shifts: added H atoms in amorphous In–Ga–Zn oxide (In:Ga:Zn = 1:4:1)", "cell": {"name": "cell 8, site 169", "atoms_with_no_defect": "In12 Ga48 Zn12 O102", "side_Å": 12.8, "film's_density_g/cm³": 5.53}, "charge": "+1", "hydrogen_is": "a hydroxyl", "atoms_within_4_Å_of_the_defect_or_described_below,_by_their_numbers_in_this_cell,_xyz_in_Å": "H 174: 0.00 0.00 0.00; O 125: 0.34 -0.46 0.79; O 130: -0.25 0.02 -1.97; Zn 62: 0.62 0.86 2.14; Ga 57: 1.37 -0.93 -2.02; In 9: -1.11 -1.94 1.45; Ga 23: -1.39 -1.58 -1.99; O 97: -2.64 -0.44 1.12; O 135: 0.36 -2.41 -1.70; O 146: 2.90 -0.46 -1.16; O 165: 1.50 2.43 1.44; O 127: -2.60 1.79 -0.55; O 112: -0.34 2.90 -1.33; Ga 21: -0.60 1.72 -2.71; O 169: -1.27 1.65 2.55; O 118: -2.10 -2.55 -0.42; Ga 58: -2.74 1.47 1.39; Ga 51: 1.00 3.44 -0.07; O 110: 0.40 -3.39 1.13; O 94: -3.08 -0.68 -1.89; O 85: -0.89 -1.28 3.44; Ga 40: 3.61 -1.02 0.49; Ga 29: -3.64 -1.26 -0.20; O 72: 2.65 2.79 -0.85; O 167: 3.65 0.68 1.34; Ga 14: 0.69 -3.86 -0.64", "atoms": [{"line": "O 1s of atom 125", "is": "a hydroxyl's O", "neighbours_(and_how_many_O_each_metal_has)": "Zn at 1.91 Å (4 O), In at 2.18 Å (6 O); H at 0.973 Å", "from_the_defect_Å": 0.97, "in_the_perfect_film": "Ga at 1.83 Å (4 O), Zn at 1.88 Å (4 O), In at 2.15 Å (6 O)", "moved_from_there_Å": 0.16, "initial-state_shift_in_r²SCAN_eV": 0.11, "of_which_the_change_from_the_perfect_film_eV": 0.64, "shift_with_the_hole_eV": {"r²SCAN": 0.77, "LAK": 0.91, "HSE06": 0.76}}, {"line": "Ga 2p of atom 57", "is": "the most changed metal within 4 Å", "neighbours": "O at 1.82, 1.82, 1.88 and 1.91 Å; nearest metal Ga at 2.83 Å", "from_the_defect_Å": 2.61, "in_the_perfect_film": "O at 1.83, 1.83, 1.86 and 1.87 Å; nearest metal Ga at 2.79 Å", "moved_from_there_Å": 1.16, "initial-state_shift_in_r²SCAN_eV": 0.28, "of_which_the_change_from_the_perfect_film_eV": 0.54, "shift_with_the_hole_eV": {"r²SCAN": 0.34, "LAK": 0.31, "HSE06": 0.36}}], "other_atoms_within_4_Å": {"columns": "the atom (and its neighbours), its distance from the defect in Å, its initial-state shift in r²SCAN, and the change in that from the perfect film, in eV", "rows": ["O 130 (Ga3) 1.98 0.33 0.34", "Zn 62 (4 O) 2.39 -0.21 0.17", "In 9 (6 O) 2.67 -0.46 0.02", "Ga 23 (5 O) 2.89 -0.11 0.06", "O 97 (InGa2) 2.90 -0.39 0.03", "O 135 (Ga3) 2.97 0.04 0.34", "O 146 (InGa2) 3.15 0.26 0.07", "O 165 (Ga2Zn) 3.19 -0.38 0.03", "O 127 (Ga3) 3.20 0.31 -0.03", "O 112 (Ga3) 3.21 -0.08 -0.06", "Ga 21 (4 O) 3.26 -0.01 -0.06", "O 169 (InGa2Zn) 3.30 0.38 0.04", "O 118 (InGa3) 3.33 0.48 0.18", "Ga 58 (5 O) 3.41 0.19 0.01", "Ga 51 (5 O) 3.58 -0.02 -0.04", "O 110 (InGa2) 3.60 -0.27 0.09", "O 94 (Ga3) 3.68 -0.05 -0.02", "O 85 (In2Ga2) 3.77 -0.14 0.01", "Ga 40 (4 O) 3.78 -0.12 0.00", "Ga 29 (5 O) 3.86 0.08 0.02", "O 72 (Ga3) 3.94 0.40 0.02", "O 167 (Ga3) 3.95 0.67 0.04", "Ga 14 (4 O) 3.98 0.07 0.11"]}, "initial-state_shifts_in_r²SCAN_of_the_cell's_101_O_other_than_a_hydroxyl's": {"mean_change_from_the_perfect_film_of_the_14_within_4_Å_eV": 0.08, "greatest_eV": {"here": 1.11, "at_the_same_sites_in_the_perfect_film": 0.79}, "number_over_+0.8_eV": {"here": 1, "at_the_same_sites_in_the_perfect_film": 0}}, "rough_addition_to_the_shifts_beside_the_defect_if_it_were_alone,_with_no_background_or_free_carriers,_as_a_point_charge_in_the_film's_calculated_static_permittivity_eV": 0.22, "mean_seconds_for_one_hole_on_16_vCPUs,_with_the_last_two_starting_from_r²SCAN's_orbitals": {"the start in PBEsol": 363, "r²SCAN": 604, "LAK": 606, "HSE06": 3782}, "run_times": ["r²SCAN ground state, with core levels and field gradients, in VASP, 2 runs (174 to 175 atoms): 561 to 799 s each on 16 vCPUs (AMD EPYC, Intel Xeon).", "single points with a core hole in r²SCAN, then LAK, then HSE06, in VASP, 2 runs (175 atoms): 5,159 to 5,556 s each on 16 vCPUs (AMD EPYC).", "LAK ground state, with core levels and field gradients, in VASP (175 atoms): 1,022 s on 16 vCPUs (AMD EPYC).", "HSE06 ground state, with core levels and field gradients, in VASP (175 atoms): 2,766 s on 16 vCPUs (Intel Xeon)."]}